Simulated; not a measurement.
{"formula": "RbLiLa2S4", "space_group": "Cmcm", "property": "effective masses", "method": {"name": "r²SCAN+rVV10 without spin–orbit coupling or phonons, as the bare bands' conductivity masses, averaged over each edge's carriers at 300 K", "program": "The DFT code and BoltzTraP2 26.3.1", "known_error": "In our tests against HSE06 with spin–orbit coupling, r²SCAN's mean masses were 8% off for the electrons of 12 semiconductors and 13% off for the holes of nine, which were mostly too light."}, "notes": ["A carrier's mass is the harmonic mean over directions.", "The distance to the next band is the least at one k-point, among the states within 0.1 eV of the edge.", "Coordinates of k are in the reciprocal axes of the conventional cell.", "The remaining notes are on the crystal's structure and ground state.", "The gap in r²SCAN+rVV10 is typically 20 to 30% too narrow, by our tests."], "values": {"electron_mass_mₑ": 0.78, "electron_masses_by_direction_mₑ": {"along a": 0.43, "along b": 0.9, "along c": 2.2}, "electron_density_of_states_mass_mₑ": 0.91, "effective_density_of_conduction_states_at_300_K_per_cm3": 2.2e+19, "conduction_bottom_at": "zone-boundary point k = (0, 1, 0)", "distance_to_the_next_conduction_band_eV": 0.0, "hole_mass_mₑ": 1.8, "hole_masses_by_direction_mₑ": {"along c": 0.85, "along a": 3.0, "along b": 5.2}, "hole_density_of_states_mass_mₑ": 3.5, "effective_density_of_valence_states_at_300_K_per_cm3": 1.6e+20, "valence_top_at": "near k = (0, 1, 0.39)", "distance_to_the_next_valence_band_eV": 0.0}, "structure": {"cell": {"a": 4.244, "b": 14.132, "c": 14.402}, "sites": [["Rb", "4c", 0, 0.1061, 0.25], ["Li", "4c", 0, 0.8334, 0.25], ["La", "8f", 0, 0.3664, 0.0598], ["S", "4a", 0, 0, 0], ["S", "4c", 0, 0.4207, 0.25], ["S", "8f", 0, 0.2598, 0.61]], "relaxed_in": "r²SCAN+rVV10", "starting_structure": "a calculated one from the Alexandria database"}, "ground_state": {"method": "r²SCAN+rVV10", "program": "dft", "energy_above_hull_meV_per_atom": 5, "magnetic_order": "none"}, "run_times": {"this_property": ["r²SCAN+rVV10 single point with band energies, 6 runs (16 atoms, 24 k-points): from 6 s (bands at 40 k-points) to 18 s (bands at 320 k-points) on 16 vCPUs, summing to 76 s.", "r²SCAN+rVV10 single point with band energies (16 atoms, 24 k-points, bands at 1 k-point): 8 s on 4 vCPUs (AMD EPYC).", "BoltzTraP2, band interpolation and Boltzmann transport (16 atoms, 8 bands, 646 irreducible k-points): 20 s on 4 vCPUs (Intel Xeon).", "Together these used 22 vCPU-minutes."]}}